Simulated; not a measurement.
{"formula": "Nb4Mo2Sn3C3", "space_group": "C2/c", "property": "relaxed structure and formation energy", "method": {"name": "r²SCAN", "program": "dft", "known_error": "On alloys and other crystals with few anions or none in our tests, it missed measured formation enthalpies by 0.05 eV per atom and volumes by 1.5% on average. Its competing phases and elements may have used any of our builds. Put on one zero, their energies agreed within 0.13 meV per atom in nine of ten, but about one magnetic run in fifty ended in another state."}, "notes": ["A learned potential took the relaxation's first steps, and DFT finished it. No distortion of lower symmetry was looked for, except any that an order of spins or orbitals brings, so the crystal may be unstable against one.", "The values with spin–orbit coupling rest on a further run, with no atom moved. All the others leave it out.", "The hull is built from a list of measured and predicted phases of these elements, in the same method. Most of those were relaxed by a learned potential and then loosely by DFT, which in a few left the potential's cell as it was.", "In our tests the cohesive energies of 22 transition metals missed by 0.4 eV per atom on average, and a compound carries its elements' errors in proportion.", "The states at the Fermi level are averaged over about 0.1 eV.", "A label such as Nb1 counts that element's sites, in the structure's order.", "Our list of phases has no other structure of this formula, so none was compared.", "r²SCAN puts grey tin, the reference for Sn, about 0.1 eV per atom too far below white tin, the metal (against the real difference in Mehl et al., arXiv:2010.07168). So a metal's formation energy can be about 0.1 eV too high for each Sn atom, as our fit to measured intermetallics also finds, with a wide scatter. That changes its energy above the hull only where elemental Sn is a competing phase."], "structure": {"cell": {"a": 9.73, "b": 5.616, "c": 13.989, "beta": 103.43}, "sites": [["Nb", "8f", 0.1113, 0.0854, 0.084], ["Nb", "8f", 0.2228, 0.0819, 0.4158], ["Mo", "8f", 0.0561, 0.4177, 0.922], ["Sn", "4e", 0, 0.9019, 0.25], ["Sn", "8f", 0.1597, 0.4236, 0.2504], ["C", "4c", 0.25, 0.25, 0], ["C", "8f", 0.0839, 0.2498, 0.4999]], "relaxed_in": "r²SCAN", "before_relaxation": {"source": "a calculated one from the Open Quantum Materials Database", "space_group": "C2/c", "cell": {"a": 9.756, "b": 5.624, "c": 14.131, "beta": 103.29}, "sites": [["Nb", "8f", 0.1115, 0.0846, 0.0842], ["Nb", "8f", 0.2224, 0.083, 0.4156], ["Mo", "8f", 0.0568, 0.4169, 0.9218], ["Sn", "4e", 0, 0.9068, 0.25], ["Sn", "8f", 0.1602, 0.4257, 0.2502], ["C", "4c", 0.25, 0.25, 0], ["C", "8f", 0.083, 0.2512, 0.4999]]}}, "values": {"formation_energy_eV_per_atom": -0.315, "energy_above_hull_meV_per_atom": 88, "cohesive_energy_eV_per_atom": 6.12, "band_gap_eV": 0.0, "states_at_fermi_level_per_eV_per_atom": 0.54, "unenhanced_sommerfeld_coefficient_mJ_per_K2_per_mol_of_atoms": 1.27, "density_g_per_cm3": 8.54, "volume_Å3_per_atom": 15.49, "magnetic_order": "none", "formation_energy_with_spin_orbit_eV_per_atom": -0.314, "band_gap_with_spin_orbit_eV": 0.0, "states_at_fermi_level_with_spin_orbit_per_eV_per_atom": 0.54, "dimensions_of_bonding": 3, "is_polar": false, "nearest_neighbours_Å": {"Mo–C": 2.15, "Nb–C": 2.19, "Mo–Sn": 2.94}, "neighbours": {"Nb1 and Nb2": "3 C at 2.19 to 2.20 Å, 4 Mo at 2.89 to 3.26 Å, 3 Sn at 2.96 to 2.97 Å and 5 Nb at 2.96 to 3.26 Å", "Mo": "3 C (2 at 2.15 and 1 at 2.16 Å), 1 Mo at 2.81 Å, 8 Nb at 2.89 to 3.26 Å and 3 Sn (1 at 2.94 and 2 at 2.95 Å)", "Sn1 and Sn2": "2 Mo at 2.94 to 2.95 Å, 4 Nb at 2.96 to 2.97 Å and 6 Sn at 3.10 to 3.32 Å [anticuboctahedron]", "C1": "2 Mo at 2.16 Å and 4 Nb at 2.19 Å [CMo₂Nb₄ octahedron, angles 83 to 97°]", "C2": "2 Mo at 2.15 Å and 4 Nb (2 at 2.19 and 2 at 2.20 Å) [CMo₂Nb₄ octahedron, angles 82 to 97°]"}, "lowest_mixture_of_other_formulas": [{"formula": "Nb6C5", "space_group": "P3_112", "share_of_atoms": 0.458, "formation_energy_eV_per_atom": -0.702, "structure_is_by_analogy": true}, {"formula": "Sn", "share_of_atoms": 0.208}, {"formula": "Nb2SnC", "space_group": "P6_3/mmc", "share_of_atoms": 0.167, "formation_energy_eV_per_atom": -0.486, "structure_is_from": "the Materials Project"}, {"formula": "Mo", "share_of_atoms": 0.167}], "energy_above_that_mixture_meV_per_atom": 88}, "notes_on_the_results": {"notes": ["Through its 3 C, each Nb shares edges with 2 Nb and 1 Mo, and corners with 5 Nb (Nb–C–Nb 95 to 180°) and 4 Mo. Through its 3 C, Mo shares edges with 2 Nb and 1 Mo, and corners with 8 Nb and 1 Mo (Mo–C–Mo 180°). That count leaves out Sn.", "The formation energy is relative to bcc Nb, bcc Mo, grey Sn and graphite.", "No lower state came from starting with parallel or opposed spins."]}, "run_times": {"relaxation_and_ground_state": ["The learned potential PET-MAD, first guess at the structure, which DFT may not use (24 atoms): 13 s on 4 vCPUs (Intel Xeon).", "r²SCAN single point, 13 runs: from 9 s (24 atoms, 120 k-points, light settings) to 1.8 min (48 atoms, 60 k-points, spin-polarised, light settings) on 16 vCPUs, summing to 7.1 min.", "r²SCAN relaxation (24 atoms, 120 k-points, 5 steps): 32 s on 16 vCPUs (Intel Xeon).", "r²SCAN single point with band energies (24 atoms, 144 k-points, bands at 164 k-points): 40 s on 16 vCPUs (Intel Xeon).", "r²SCAN single point with density of states (24 atoms, 50 k-points, 400-point k-mesh for the density of states): 30 s on 16 vCPUs (Intel Xeon).", "r²SCAN+SOC single point with density of states (24 atoms, 50 k-points, 400-point k-mesh for the density of states): 2.2 min on 16 vCPUs (Intel Xeon).", "Together these used 3.0 vCPU-hours."]}}